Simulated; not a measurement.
{"formula": "CsRhUS3", "space_group": "Cmcm", "property": "magnetic ground state among collinear orders", "method": {"name": "r²SCAN+rVV10", "program": "dft", "known_error": "On compounds of Ce, Yb and the actinides in our tests, it told rightly whether a magnet has a net moment or is an antiferromagnet in 29 of 41, and gave moments to 30 of 43 that have no magnetic order. Its competing phases and elements may have used any of our builds. Put on one zero, their energies agreed within 0.13 meV per atom in nine of ten, but about one magnetic run in fifty ended in another state."}, "notes": ["The moments are spins alone, and a site's is that within a sphere whose radius is about 0.4 of its atom's shortest bond.", "A label such as S2 counts that element's sites, in the structure's order.", "The values with spin–orbit coupling rest on a further run, with no atom moved and the spins started along c. All the others leave it out. A small change in an actinide's spin doesn't show that the coupling matters little.", "A partly filled 5f shell has several states in r²SCAN, and a calculation can end in one that is up to 0.1 eV per atom above the lowest, with another gap and another ranking of the magnetic orders.", "The moments on uranium are the spins alone, without the orbital moment, which opposes the spin and is usually as large or larger. The real moments on uranium, and their order, may be quite different, or they may vanish.", "r²SCAN puts the filled 5f levels of uranium too high and the empty ones too low, which can close a gap.", "r²SCAN+rVV10 can give a metal moments that are too large, or that the real one lacks, and can choose the wrong order."], "caution": "Some of these results are doubtful; see the notes after them.", "values": {"magnetic_order": "antiferromagnetic", "kind_of_order_is_decided_in_this_method": true, "net_moment_μB_per_formula_unit": 0.0, "site_moments_μB": {"U": [1.42, -1.42], "S2": [0.05, -0.05]}, "with_spin_orbit": {"sizes_of_spin_moments_μB": {"U": 1.23}}, "without_it_on_the_same_k_points": {"sizes_of_spin_moments_μB": {"U": 1.43}}, "list_of_orders": [{"order": "the ground state's order (spins opposed in none of the U–U pairs at 3.73 Å, all at 5.09 Å and all at 8.03 Å)", "energy_meV_per_magnetic_atom": -1.5}, {"order": "spins opposed in none of the U–U pairs at 3.73 Å, all at 5.09 Å and none at 8.03 Å", "energy_meV_per_magnetic_atom": -1.2}, {"order": "spins opposed in none of the U–U pairs at 3.73 Å, half at 5.09 Å and none at 8.03 Å", "energy_meV_per_magnetic_atom": -0.9}, {"order": "spins opposed in none of the U–U pairs at 3.73 Å, half at 5.09 Å and all at 8.03 Å", "energy_meV_per_magnetic_atom": -0.8}, {"order": "parallel spins", "energy_meV_per_magnetic_atom": 0}]}, "structure": {"cell": {"a": 3.744, "b": 15.551, "c": 10.218}, "sites": [["Cs", "4c", 0, 0.2604, 0.25], ["Rh", "4c", 0, 0.5359, 0.25], ["U", "4a", 0, 0, 0], ["S", "4c", 0, 0.9487, 0.25], ["S", "8f", 0, 0.3805, 0.5511]], "relaxed_in": "r²SCAN+rVV10", "starting_structure": "a calculated one from the Open Quantum Materials Database"}, "ground_state": {"method": "r²SCAN+rVV10", "program": "dft", "energy_above_hull_meV_per_atom": 14}, "notes_on_the_results": {"notes": ["By their coarse meshes of k-points, the list's energies can be several meV off.", "Spins are parallel out to 3.74 Å, and opposed in all of the U–U pairs at 5.11 Å and in all at 6.33 Å. The spins form alternating (011) layers, 4.3 Å apart. The pairs that S bridges at over 140° are U–S–U at 5.11 Å (145°), all opposed.", "This is the lowest state found from 12 collinear starts. The list's distances and energies, per U, are from rougher runs with fewer k-points, on the structure relaxed from parallel spins. With the two compared states relaxed and with the full k-points, this state lies 4.6 meV per U below parallel spins. The list leaves out further states, from −0.5 up."]}}